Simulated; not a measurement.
{"formula": "C5H6AgNO3", "space_group": "P2_1", "property": "orbital make-up of the electronic states", "method": {"name": "r²SCAN+rVV10, with Löwdin's projections of the states", "program": "our DFT code", "known_error": "In our tests on 61 crystals, our DFT code and VASP agreed within 0.05 eV on a centre and 1 point on a share nine times in ten, but another choice of orbitals often changes a share by 10 to 60% of itself, and typically moves a centre by 0.1 eV, or by 0.3 for an early metal's d and 0.7 for a metal's p."}, "notes": ["Our DFT code projects the states on free atoms' orbitals, made orthogonal by Löwdin's method, and our own script averages over energy, so counts and shares are approximate.", "A shell's centre is the mean energy of the middle 80% of its filled states, over all its element's atoms, and its marks are the means around their 10% and 90% points. Its count includes its share of the bonds, so a formally empty shell has one too.", "Energies are from the valence-band top, and states are counted down to −12 eV. A shell may have gaps between its marks, so its centre is a mean and needn't be a level. Weight in a distant band can pull a mark far out, and the centre too.", "The shares of the highest filled and the lowest empty state are means over any states that are degenerate with them. Those within 0.3 eV can differ, since a flatter band nearby can outweigh that state.", "The remaining notes are on the crystal's structure and ground state.", "r²SCAN+rVV10 puts Cu's and Ag's filled d levels too high, so such a compound's gap is typically 0.6 to 1.1 eV too narrow, and can close."], "caution": "Some of these results are doubtful; see the notes after them.", "values": {"filled_shells": {"Ag 4d": {"electrons_per_atom": 9.8, "centre_eV": -1.96, "lower_mark_eV": -3.4, "upper_mark_eV": -0.7}, "C 2p": {"electrons_per_atom": 2.5, "centre_eV": -5.69, "lower_mark_eV": -9.4, "upper_mark_eV": -2.8}, "O 2p": {"electrons_per_atom": 4.7, "centre_eV": -4.01, "lower_mark_eV": -7.8, "upper_mark_eV": -1.0}, "N 2p": {"electrons_per_atom": 3.7, "centre_eV": -5.75, "lower_mark_eV": -10.1, "upper_mark_eV": -1.2}, "H 1s": {"electrons_per_atom": 0.7, "centre_eV": -6.05, "lower_mark_eV": -10.5, "upper_mark_eV": -2.8}}, "shares_within_0.3_eV_of_the_valence_band_top_percent": {"Ag 4d": 61, "O 2p": 30, "C 2p": 2, "N 2p": 1, "the rest": 4}, "shares_within_0.3_eV_of_the_conduction_band_bottom_percent": {"O 2p": 16, "C 2p": 11, "Ag 4d": 7, "H 1s": 3, "N 2p": 1, "the rest": 62}, "shares_of_the_highest_filled_state_percent": {"Ag 4d": 59, "O 2p": 31, "N 2p": 3, "C 2p": 2, "the rest": 4}, "shares_of_the_lowest_empty_state_percent": {"O 2p": 15, "C 2p": 8, "Ag 4d": 8, "H 1s": 5, "the rest": 63}}, "structure": {"cell": {"a": 4.916, "b": 13.212, "c": 9.231, "beta": 91.14}, "sites": [["Ag", "2a", 0.0197, 0, 0.2764], ["Ag", "2a", 0.4346, 0.5492, 0.895], ["C", "2a", 0.0064, 0.21, 0.1273], ["C", "2a", 0.0596, 0.9734, 0.8824], ["C", "2a", 0.1389, 0.3125, 0.1004], ["C", "2a", 0.1603, 0.4725, 0.2336], ["C", "2a", 0.257, 0.3624, 0.2399], ["C", "2a", 0.3211, 0.7613, 0.4638], ["C", "2a", 0.4067, 0.1095, 0.5377], ["C", "2a", 0.375, 0.6629, 0.5458], ["C", "2a", 0.4406, 0.7422, 0.3116], ["C", "2a", 0.4205, 0.3383, 0.7399], ["O", "2a", 0.1446, 0.1513, 0.2073], ["O", "2a", 0.1829, 0.355, 0.696], ["O", "2a", 0.2186, 0.045, 0.908], ["O", "2a", 0.2219, 0.6932, 0.9311], ["O", "2a", 0.2857, 0.0309, 0.5021], ["O", "2a", 0.4358, 0.8966, 0.1805], ["N", "2a", 0.0547, 0.8862, 0.9549], ["N", "2a", 0.3713, 0.1594, 0.6631], ["H", "2a", 0.0791, 0.5001, 0.3355], ["H", "2a", 0.1859, 0.8713, 0.0395], ["H", "2a", 0.1072, 0.7811, 0.4536], ["H", "2a", 0.3208, 0.5243, 0.1997], ["H", "2a", 0.3008, 0.299, 0.0225], ["H", "2a", 0.1961, 0.613, 0.5438], ["H", "2a", 0.2728, 0.126, 0.7473], ["H", "2a", 0.1769, 0.3241, 0.3348], ["H", "2a", 0.2814, 0.7213, 0.2323], ["H", "2a", 0.429, 0.8244, 0.515], ["H", "2a", 0.4777, 0.3554, 0.2448], ["H", "2a", 0.4391, 0.673, 0.6587]], "relaxed_in": "r²SCAN+rVV10", "starting_structure": "a measured one from the Crystallography Open Database"}, "ground_state": {"method": "r²SCAN+rVV10", "program": "our DFT code", "energy_above_hull_meV_per_atom": 190, "magnetic_order": "none"}, "notes_on_the_results": {"notes": ["What a shell has below the lowest energy that is counted, as in the 2s bands of N, O and F, is left out, so its count can be short. That limit may run through a band here, so the marks and centres of N 2p and H 1s may depend on it.", "The rest of the states lies in shells that aren't named, such as most elements' outer s, or in no orbital, as between the atoms. At the conduction-band bottom it is so large that the named shells are a poor description. Most metals' empty p shells aren't projected on, so their neighbours' counts and shares take in part of that weight.", "The remaining notes are on the crystal's structure and ground state.", "Its volume ends 7% smaller than in the measured structure from which it began."]}, "run_times": {"this_property": ["Our DFT code, r²SCAN+rVV10 single point with density of states (64 atoms, 45 k-points, 330-point k-mesh for the density of states): 3.7 min on 16 vCPUs (AMD EPYC)."]}}